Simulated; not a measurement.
{"formula": "Mg2IrZn", "space_group": "Pmmn", "property": "Bader charges", "method": {"name": "r²SCAN, with Bader's analysis of the density", "program": "our DFT code", "known_error": "In our tests on over 100 crystals, our DFT code's and VASP's mean charges of an element differed by 0.01 e in the median, and by about 0.3 e at most, in perchlorates, where our DFT code's match a calculation with all the electrons."}, "notes": ["A Bader charge is not an oxidation state: in a salt it's usually smaller, and in an alloy it also counts how the atoms share the space.", "Our own script averages the atoms' charges, and gives any maximum of the density on a bond between two like atoms of a non-metal or metalloid to those atoms.", "Electrons between the atoms, as in an electride, count as an atom's unless the density has a maximum there.", "The values leave out spin–orbit coupling."], "structure": {"origin_choice": 2, "cell": {"a": 4.506, "b": 5.613, "c": 4.946}, "sites": [["Mg", "4e", 0.25, 0.0024, 0.1759], ["Ir", "2a", 0.25, 0.25, 0.6749], ["Zn", "2b", 0.25, 0.75, 0.6376]], "relaxed_in": "r²SCAN", "starting_structure": "a calculated one from the Alexandria database"}, "values": {"mean_charges_e": {"Mg": 1.56, "Ir": -2.79, "Zn": -0.33}, "mean_basin_volumes_Å3": {"Mg": 5.6, "Ir": 33.8, "Zn": 17.5}}, "ground_state": {"method": "r²SCAN", "program": "our DFT code", "energy_above_hull_meV_per_atom": 76, "magnetic_order": "none"}, "notes_on_the_results": {"notes": ["The remaining notes are on the crystal's structure and ground state.", "The crystal lies 76 meV per atom above another structure of this formula, one built by analogy with a form of Mg₂RhZn, in space group Cmcm."]}, "run_times": {"this_property": ["Our DFT code, r²SCAN single point with Bader charges (8 atoms, 672 k-points): 18 s on 4 vCPUs (AMD EPYC)."]}}